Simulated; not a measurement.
{"formula": "PtSe2", "space_group": "P-3m1", "property": "relaxed structure and ground state", "method": {"name": "PBE+D3", "program": "dft", "in_general": "The crystal is relaxed with density functional theory in a plane-wave PAW code, using PBE+D3, with spin. That is PBE, a GGA functional, with the D3(BJ) correction for dispersion forces. DFT starts from a learned potential's guess (PET-MAD or PET-OMat) where that lies near the starting structure, and from the starting structure too where the guess goes far. A few collinear magnetic orders are tried wherever a moment survives, and the relaxation keeps the starting symmetry unless such an order lowers it. All this is at 0 K, for perfectly ordered crystals, without zero-point energy, spin–orbit coupling or a Hubbard U."}, "values": {"volume_Å3_per_atom": 19.82, "density_g_per_cm3": 9.86, "formation_energy_eV_per_atom": -0.382, "band_gap_eV": 0.0, "magnetic_order": "none"}, "structure": {"cell": {"a": 3.772, "c": 4.826}, "sites": [["Pt", "1a", 0, 0, 0], ["Se", "2d", "1/3", "2/3", 0.2652]], "relaxed_in": "PBE+D3", "starting_structure": "a measured one from the Crystallography Open Database", "before_relaxation": {"space_group": "P-3m1", "cell": {"a": 3.731, "c": 5.072}, "sites": [["Pt", "1a", 0, 0, 0], ["Se", "2d", "1/3", "2/3", 0.25]]}}, "measured": ["Measured at an unlisted temperature: a = 3.731 Å and c = 5.072 Å (Zeitschrift für Physikalische Chemie, Abteilung B: Chemie der Elementarprozesse, Aufbau der Materie 2, 349, 1929; COD 1539198). Cells that old were often given in kX units, and so may be 0.2% too short. The relaxed volume is 2.8% smaller. In the measured cell, the relaxed fractional coordinates put every atom within 0.08 Å of its measured place."], "notes_on_the_results": {"notes": ["Relaxed PtSe₂: space group P-3m1, 3 atoms in the primitive cell, 19.82 Å³ per atom, 9.86 g/cm³", "Neighbours: Pt has 6 Se at 2.53 Å [PtSe₆ octahedron, angles 83 to 97°]. Se has 3 Pt at 2.53 Å. The shortest Pt–Pt distance is 3.77 Å.", "The strongest bonds, judged by their lengths, form layers, and the shortest contact between those is Se–Se at 3.14 Å.", "Formation energy: −0.382 eV per atom, from fcc Pt (space group Fm-3m) and trigonal Se (space group P3_121).", "Magnetism: no moments. No lower state came from starting with parallel spins.", "Band gap (PBE+D3): none, so it is a metal. Its electrons could fill whole bands, but these overlap the next by at least 0.88 eV. The density of states at the Fermi level, averaged over about 0.1 eV, is 0.26 per eV per atom."]}, "run_times": {"this_calculation": ["PBE+D3 single point, 4 runs (3 atoms): from 2 s (800 k-points, light settings) to 6 s (800 k-points, spin-polarised, light settings) on 4 vCPUs, summing to 15 s.", "PBE+D3 relaxation, 3 runs (3 atoms): from 10 s (800 k-points, 6 steps) to 28 s (3,888 k-points, 5 steps) on 4 vCPUs (AMD EPYC), summing to 51 s.", "PBE+D3 single point with band energies (3 atoms, 864 k-points, bands at 394 k-points): 5 s on 4 vCPUs (AMD EPYC).", "s-dftd3, D3 dispersion energies at several volumes (3 atoms): 2 s on 4 vCPUs (AMD EPYC).", "Together these used 4.9 vCPU-minutes."]}}